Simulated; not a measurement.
{"material": "I4/mcm CuAl₂(101) on Pnma NiSi(111)", "family": "joints between two conductors", "design": {"substrate": "NiSi", "film": "CuAl2", "fit": 1}, "method": "One abrupt interface between two stoichiometric slabs in vacuum, at 0 K, with the film strained to the substrate. Indices are on the axes of each space group's standard setting. Each crystal was relaxed beforehand in r²SCAN+rVV10 in VASP. The learned potential PET-MAD ranked its faces and endings, and with D3 chose the arrangement, and but for magnetic metals and some other magnets set the film's thinning and inner displacements and each slab's far face, which DFT holds as they are. r²SCAN+rVV10 in our DFT code (PAW, 480 eV, dipole correction) relaxed up to 6 Å on each side of the interface, and the same atoms of each slab alone, for up to three pairs of endings. The values are those of the pair with the highest work of separation less the cost of its two cuts, which is the potential's less what the bare slabs gain in DFT.", "check_against_measurements": {"summary": "The works were compared with published values for 30 pairs. The 6 pairs of solid elements, whose values rest on estimated surface energies, were 0.27 J/m² off (root mean square), but the 24 of a metal on a carbide, nitride or boride, mostly measured as liquid drops and then raised by 28% (the median by which the solid metals' calculated surface energies exceed their liquids' measured surface tensions), were 1.3 J/m² too high on average, and their differences hardly beat predicting none (1.15 against 1.26 J/m²). The work functions of 41 faces, nearly all of elements, were 0.31 eV off, and 0.11 eV too low on average. Works between other compounds, and the distance, are unchecked. About a fifth of the library was added after this comparison: most of its magnets, ordered alloys and semimetals, every crystal of over 24 atoms, and those with Pr, Nd or a noble gas.", "properties": {"work of separation": {"bar": "missed, with an error in a change of 1.18 J/m², against a bar of 0.45 and 1.44 for predicting no change", "least_change_taken_as_resolved": "1.45 J/m²"}, "contact potential": {"bar": "missed, with an error in a change of 0.41 eV, against a bar of 0.30 and 0.82 for predicting no change", "least_change_taken_as_resolved": "0.45 eV"}}}, "warnings": ["Nothing tests how far the two crystals would react in time, or whether this interface could be grown. Other faces, endings or oxygen contents can give very different values."], "caution": "Some of these results are doubtful; see the notes after them.", "substrate": {"formula": "NiSi", "space_group": "Pnma", "lattice_lengths_A": [5.109, 3.329, 5.567], "face": "(111)", "cells_in_the_ending": 1, "outer_planes_before_relaxing": "Ni₂, NiSi at 1.1 Å, NiSi₂ at 1.4 Å, Si at 1.8 Å", "on_the_relaxed_bare_face": "each element's outermost atom lies at a depth of 0.0 Å for Ni and 0.7 Å for Si", "bare_work_function_eV": 4.51}, "film": {"formula": "CuAl2", "space_group": "I4/mcm", "lattice_lengths_A": [5.99, 5.99, 4.791], "face": "(101)", "cells_in_the_ending": 1, "outer_planes_before_relaxing": "Al, Cu at 0.3 Å, Al at 0.7 Å, Al at 1.9 Å", "on_the_relaxed_bare_face": "each element's outermost atom lies at a depth of 0.0 Å for Al and 0.3 Å for Cu", "note": "The lattice lengths are the unstrained crystal's, and the bare levels the strained film's.", "bare_work_function_eV": 4.73}, "fit": "5 cells of CuAl₂(101) on 3 of NiSi(111), with [10-1] along [10-1], in 113.9 Å² and 225 atoms; the film is strained by +3.0% and −3.8% in the plane and +0.7% along its normal", "values": {"work_of_separation_J_per_m2": 3.11, "shortest_distance_across_A": 2.27, "contact_potential_eV": 0.22}, "standard_errors": {}, "definitions": {"work_of_separation_J_per_m2": "The energy to part the interface into two relaxed slabs, with the film still strained.", "shortest_distance_across_A": "The shortest distance between an atom of the substrate and one of the film.", "contact_potential_eV": "The film's work function less the substrate's, on the bare faces that join."}, "search": ["the learned potential PET-MAD, with D3's dispersion, relaxed 48 placings of 3 pairs of endings, and has a work of separation of 3.38 J/m² for this one", "NiSi ends, before relaxing and in one cell of its face, in Ni₂, NiSi at 1.1 Å, NiSi₂ at 1.4 Å, Si at 1.8 Å", "CuAl₂ ends, before relaxing and in one cell of its face, in Al, Cu at 0.3 Å, Al at 0.7 Å, Al at 1.9 Å"], "other_endings": ["in the same DFT with NiSi ending in Ni, NiSi at 0.8 Å, NiSi₂ at 1.2 Å, Si at 1.5 Å (the cut goes through a plane of Ni₂, and leaves it partly filled, with Ni), which ranks 0.50 J/m² behind: contact potential −0.04 eV and work of separation 2.50 J/m², with a bare work function of 4.77 eV for NiSi and Al–Ni nearest across (its joined cell's furthest atom, of Al, moved 0.71 Å)", "in the same DFT with NiSi ending in NiSi, NiSi₂ at 0.4 Å, Si at 0.8 Å, Ni₂ at 1.6 Å, which ranks 0.75 J/m² behind: contact potential −0.09 eV and work of separation 2.36 J/m², with a bare work function of 4.82 eV for NiSi and Cu–Si nearest across (its joined cell's furthest atom, of Al, moved 0.97 Å)"], "bonding": "shortest distance across 2.27 Å (Al–Ni, the film's atom first); contacts within 1.17 times their covalent radii and 0.7 Å of both atoms' shortest: Al–Ni 18.4 per nm² at 2.27–2.75 Å, Cu–Si 4.4 per nm² at 2.31–2.63 Å, Cu–Ni 9.7 per nm² at 2.41–2.97 Å, Al–Si 5.3 per nm² at 2.49–2.71 Å", "structure": {"cell_A": [[4.281, 6.226, 0.0], [-14.012, 6.226, 0.0], [0.0, 0.0, 38.4]], "symbols": "Si Ni Si Si Ni Si Ni Ni Si Ni Si Si Ni Si Ni Ni Si Ni Si Si Ni Si Ni Ni Si Ni Si Si Ni Si Ni Ni Si Ni Si Si Ni Si Ni Ni Si Ni Si Si Ni Si Ni Ni Si Ni Si Si Ni Si Ni Ni Si Ni Si Si Ni Si Ni Ni Si Ni Si Si Ni Si Ni Ni Si Ni Si Si Ni Si Ni Ni Si Ni Si Si Ni Si Ni Ni Si Ni Si Si Ni Si Ni Ni Si Ni Si Si Ni Si Ni Ni Si Ni Si Si Ni Si Ni Ni Si Ni Si Si Ni Si Ni Ni Al Cu Al Al Cu Al Al Cu Al Al Cu Al Al Cu Al Al Cu Al Al Cu Al Al Cu Al Al Cu Al Al Cu Al Al Cu Al Al Cu Al Al Cu Al Al Cu Al Al Cu Al Al Cu Al Al Cu Al Al Cu Al Al Cu Al Al Cu Al Al Cu Al Al Cu Al Al Cu Al Al Cu Al Al Cu Al Al Cu Al Al Cu Al Al Cu Al Al Cu Al Al Cu Al Al Cu Al Al Cu Al Al Cu Al Al Cu Al Al Cu Al", "substrate_atoms": 120, "positions_from_the_learned_potential_A": [[-4.83, 8.93, 7.12], [-3.2, 7.37, 7.31], [-10.89, 5.72, 7.29], [-7.13, 6.46, 7.3], [-8.67, 4.87, 7.56], [-8.64, 9.66, 7.69], [-6.49, 9.94, 8.43], [-5.53, 7.45, 8.75], [-3.27, 7.8, 9.49], [-7.67, 6.25, 9.66], [-9.07, 4.47, 9.81], [-11.51, 5.46, 9.84], [-8.64, 9.94, 10.06], [-6.93, 8.42, 10.2], [-4.7, 8.72, 10.98], [-3.73, 6.23, 11.21], [-7.58, 6.54, 11.94], [-7.69, 11.24, 12.15], [-7.28, 3.25, 12.29], [-5.44, 10.48, 12.35], [-6.85, 8.71, 12.5], [-5.14, 7.18, 12.71], [-2.89, 7.48, 13.42], [-7.99, 4.99, 13.67], [-11.91, 5.32, 14.43], [-5.91, 9.99, 14.53], [-7.31, 8.22, 14.74], [-3.66, 9.23, 14.83], [-5.05, 7.47, 14.98], [-9.44, 5.93, 15.06], [-7.18, 6.27, 15.9], [-8.1, 9.95, 16.04], [-5.72, 10.29, 16.73], [-4.02, 8.84, 17.15], [-5.51, 7.16, 17.29], [-8.01, 8.04, 17.3], [-9.46, 6.36, 17.25], [-7.72, 4.82, 17.62], [-7.34, 11.28, 17.85], [-6.35, 8.95, 18.46], [-10.93, 8.93, 7.12], [-9.3, 7.37, 7.31], [1.3, 5.72, 7.29], [-13.23, 6.46, 7.3], [-10.49, 11.09, 7.56], [-0.73, 3.43, 7.69], [1.43, 3.71, 8.43], [-11.62, 7.45, 8.75], [-9.37, 7.8, 9.49], [-13.77, 6.25, 9.66], [-10.89, 10.7, 9.81], [0.68, 5.46, 9.84], [-0.72, 3.72, 10.06], [0.98, 2.19, 10.2], [-10.79, 8.72, 10.98], [-9.83, 6.23, 11.21], [-13.68, 6.54, 11.94], [0.23, 5.01, 12.15], [-9.1, 9.47, 12.29], [2.48, 4.25, 12.35], [1.07, 2.49, 12.5], [-11.24, 7.18, 12.71], [-9.0, 7.47, 13.39], [-9.85, 11.23, 13.72], [0.33, 5.31, 14.43], [2.02, 3.77, 14.67], [0.6, 2.02, 14.83], [-9.78, 9.2, 14.79], [-11.16, 7.45, 15.01], [2.78, 5.95, 15.26], [-13.27, 6.27, 16.03], [-0.19, 3.81, 16.19], [2.06, 4.01, 16.97], [-10.21, 8.79, 17.1], [-11.69, 7.18, 17.47], [-0.04, 1.88, 17.38], [2.84, 6.29, 17.57], [-9.48, 10.89, 17.72], [0.59, 4.97, 18.34], [1.61, 2.51, 19.0], [-3.02, 2.71, 7.12], [-1.38, 1.14, 7.31], [-4.79, 5.72, 7.29], [-1.04, 6.46, 7.3], [-2.57, 4.87, 7.56], [-6.82, 3.43, 7.69], [-4.67, 3.71, 8.43], [0.57, 7.45, 8.75], [-1.45, 1.58, 9.49], [-1.58, 6.25, 9.66], [-2.97, 4.47, 9.81], [-5.42, 5.46, 9.84], [-6.82, 3.72, 10.06], [-0.83, 8.42, 10.2], [-2.88, 2.49, 10.98], [2.37, 6.23, 11.21], [-1.48, 6.54, 11.94], [-5.87, 5.01, 12.15], [-1.18, 3.25, 12.29], [-3.62, 4.25, 12.35], [-5.03, 2.49, 12.5], [0.96, 7.18, 12.71], [-1.08, 1.26, 13.46], [-1.91, 4.98, 13.7], [-5.76, 5.32, 14.41], [-4.06, 3.78, 14.65], [-1.19, 8.26, 14.75], [-1.85, 2.99, 14.88], [1.05, 7.46, 15.03], [-3.34, 5.94, 15.15], [-1.1, 6.27, 15.91], [-6.25, 3.82, 16.1], [-4.01, 4.11, 16.96], [-2.29, 2.6, 17.25], [0.54, 7.05, 17.37], [-1.81, 8.06, 17.19], [-3.33, 6.38, 17.36], [-1.62, 4.88, 17.73], [-5.55, 5.13, 18.23], [-4.57, 2.59, 18.71], [-9.11, 10.1, 31.28], [-11.41, 9.75, 31.06], [3.07, 6.07, 30.79], [-12.8, 5.93, 29.5], [-12.3, 8.41, 29.16], [-10.23, 9.67, 28.74], [3.11, 5.84, 27.68], [-13.11, 7.16, 27.26], [1.43, 3.45, 26.99], [-10.2, 9.58, 25.72], [-9.66, 12.09, 25.42], [1.9, 5.95, 25.04], [1.47, 3.32, 23.77], [-10.5, 10.86, 23.52], [-0.25, 0.94, 23.26], [1.95, 5.84, 21.9], [-11.21, 9.56, 21.48], [-9.29, 11.28, 21.43], [-0.31, 1.06, 19.84], [-12.08, 6.27, 19.85], [2.69, 4.73, 19.5], [0.15, 7.61, 31.28], [-2.15, 7.26, 31.06], [-5.96, 3.58, 30.79], [-3.54, 3.44, 29.5], [-3.04, 5.92, 29.16], [-0.96, 7.17, 28.74], [-5.92, 3.35, 27.68], [-3.85, 4.66, 27.26], [-3.32, 7.18, 26.99], [-0.94, 7.09, 25.72], [-4.67, 3.37, 25.42], [-7.13, 3.46, 25.04], [-3.28, 7.07, 23.99], [-1.19, 8.34, 23.53], [-4.95, 4.63, 23.28], [-7.12, 3.25, 22.06], [-2.07, 7.0, 21.71], [-4.25, 1.99, 21.28], [-5.04, 4.38, 20.42], [-3.09, 5.71, 19.7], [-2.61, 8.22, 19.54], [0.39, 2.63, 31.28], [-1.92, 2.28, 31.06], [-1.44, 4.83, 30.79], [0.98, 4.69, 29.5], [1.48, 7.17, 29.16], [-0.73, 2.19, 28.74], [-1.4, 4.59, 27.68], [0.67, 5.91, 27.26], [-3.08, 2.2, 26.99], [-0.7, 2.11, 25.72], [-0.16, 4.62, 25.42], [-2.61, 4.7, 25.04], [-3.02, 2.08, 23.88], [-0.97, 3.4, 23.5], [-0.4, 5.87, 23.21], [-2.58, 4.55, 21.97], [-1.77, 2.08, 21.6], [0.33, 3.45, 21.07], [-0.64, 5.79, 20.18], [1.48, 7.04, 19.6], [-2.39, 3.3, 19.59], [-8.88, 5.12, 31.28], [-6.9, 11.0, 31.06], [-10.71, 7.32, 30.79], [-8.29, 7.18, 29.5], [-7.79, 9.66, 29.16], [-9.99, 4.68, 28.74], [-10.67, 7.08, 27.68], [-8.6, 8.4, 27.26], [-8.06, 10.92, 26.99], [-9.97, 4.6, 25.72], [-9.42, 7.11, 25.42], [-11.88, 7.19, 25.04], [-8.04, 10.8, 23.92], [-10.27, 5.88, 23.55], [-9.72, 8.42, 23.25], [-11.85, 7.21, 22.06], [-6.79, 10.87, 21.59], [-9.01, 6.26, 21.46], [-10.0, 8.07, 19.54], [-8.23, 9.86, 19.74], [-9.86, 5.17, 19.29], [-4.36, 6.36, 31.28], [-6.66, 6.02, 31.06], [-6.19, 8.56, 30.79], [-3.77, 8.43, 29.5], [-7.55, 4.68, 29.16], [-5.48, 5.93, 28.74], [-6.15, 8.33, 27.68], [-4.08, 9.65, 27.26], [-7.83, 5.94, 26.99], [-5.45, 5.84, 25.72], [-4.91, 8.35, 25.42], [-7.36, 8.44, 25.04], [-7.82, 5.82, 24.03], [-5.77, 7.13, 23.59], [-5.24, 9.66, 23.26], [-7.4, 8.43, 21.94], [-6.65, 5.79, 21.83], [-4.44, 6.86, 21.5], [-5.1, 9.22, 20.53], [-7.5, 4.54, 19.92], [-6.54, 6.91, 19.65]], "relaxed_positions_A": [[-4.83, 8.93, 7.12], [-3.2, 7.37, 7.31], [-10.89, 5.72, 7.29], [-7.13, 6.46, 7.3], [-8.67, 4.87, 7.56], [-8.64, 9.66, 7.69], [-6.49, 9.94, 8.43], [-5.53, 7.45, 8.75], [-3.27, 7.8, 9.49], [-7.67, 6.25, 9.66], [-9.07, 4.47, 9.81], [-11.51, 5.46, 9.84], [-8.64, 9.94, 10.06], [-6.93, 8.42, 10.2], [-4.7, 8.72, 10.98], [-3.73, 6.23, 11.21], [-7.58, 6.54, 11.94], [-7.69, 11.24, 12.15], [-7.28, 3.25, 12.29], [-5.44, 10.48, 12.35], [-6.85, 8.71, 12.5], [-5.14, 7.18, 12.71], [-2.89, 7.48, 13.42], [-7.99, 5.0, 13.66], [-11.91, 5.33, 14.45], [-5.9, 9.99, 14.54], [-7.3, 8.23, 14.76], [-3.64, 9.24, 14.83], [-5.03, 7.48, 14.97], [-9.43, 5.94, 15.07], [-7.18, 6.27, 15.91], [-8.07, 9.95, 16.08], [-5.7, 10.32, 16.75], [-4.0, 8.84, 17.12], [-5.49, 7.14, 17.28], [-7.99, 8.05, 17.36], [-9.42, 6.36, 17.25], [-7.7, 4.8, 17.64], [-7.32, 11.29, 17.89], [-6.26, 8.93, 18.43], [-10.93, 8.93, 7.12], [-9.3, 7.37, 7.31], [1.3, 5.72, 7.29], [-13.23, 6.46, 7.3], [-10.49, 11.09, 7.56], [-0.73, 3.43, 7.69], [1.43, 3.71, 8.43], [-11.62, 7.45, 8.75], [-9.37, 7.8, 9.49], [-13.77, 6.25, 9.66], [-10.89, 10.7, 9.81], [0.68, 5.46, 9.84], [-0.72, 3.72, 10.06], [0.98, 2.19, 10.2], [-10.79, 8.72, 10.98], [-9.83, 6.23, 11.21], [-13.68, 6.54, 11.94], [0.23, 5.01, 12.15], [-9.1, 9.47, 12.29], [2.48, 4.25, 12.35], [1.07, 2.49, 12.5], [-11.24, 7.18, 12.71], [-9.0, 7.48, 13.39], [-9.85, 11.23, 13.72], [0.35, 5.3, 14.45], [2.03, 3.77, 14.69], [0.61, 2.0, 14.86], [-9.75, 9.21, 14.81], [-11.15, 7.46, 15.02], [2.8, 5.95, 15.29], [-13.25, 6.26, 16.09], [-0.18, 3.8, 16.23], [2.08, 4.02, 17.01], [-10.19, 8.79, 17.13], [-11.66, 7.19, 17.52], [-0.03, 1.86, 17.43], [2.86, 6.26, 17.6], [-9.45, 10.86, 17.82], [0.61, 5.04, 18.34], [1.58, 2.54, 19.02], [-3.02, 2.71, 7.12], [-1.38, 1.14, 7.31], [-4.79, 5.72, 7.29], [-1.04, 6.46, 7.3], [-2.57, 4.87, 7.56], [-6.82, 3.43, 7.69], [-4.67, 3.71, 8.43], [0.57, 7.45, 8.75], [-1.45, 1.58, 9.49], [-1.58, 6.25, 9.66], [-2.97, 4.47, 9.81], [-5.42, 5.46, 9.84], [-6.82, 3.72, 10.06], [-0.83, 8.42, 10.2], [-2.88, 2.49, 10.98], [2.37, 6.23, 11.21], [-1.48, 6.54, 11.94], [-5.87, 5.01, 12.15], [-1.18, 3.25, 12.29], [-3.62, 4.25, 12.35], [-5.03, 2.49, 12.5], [0.96, 7.18, 12.71], [-1.08, 1.26, 13.47], [-1.9, 5.0, 13.7], [-5.76, 5.31, 14.42], [-4.05, 3.78, 14.64], [-1.18, 8.25, 14.76], [-1.83, 3.01, 14.89], [1.07, 7.47, 15.04], [-3.32, 5.95, 15.16], [-1.06, 6.27, 15.93], [-6.23, 3.8, 16.12], [-3.99, 4.13, 16.96], [-2.27, 2.63, 17.28], [0.57, 7.08, 17.38], [-1.79, 8.05, 17.23], [-3.31, 6.38, 17.35], [-1.6, 4.9, 17.79], [-5.53, 5.13, 18.24], [-4.54, 2.64, 18.71], [-9.13, 10.0, 31.34], [-11.43, 9.65, 31.12], [3.05, 5.97, 30.84], [-12.82, 5.83, 29.56], [-12.32, 8.31, 29.22], [-10.25, 9.56, 28.8], [3.09, 5.74, 27.74], [-13.13, 7.05, 27.32], [1.41, 3.35, 27.05], [-10.22, 9.48, 25.78], [-9.68, 11.99, 25.48], [1.88, 5.85, 25.1], [1.46, 3.24, 23.85], [-10.49, 10.81, 23.55], [-0.28, 0.88, 23.29], [1.91, 5.84, 21.99], [-11.31, 9.56, 21.55], [-9.3, 11.2, 21.41], [-0.3, 1.03, 19.9], [-12.0, 6.35, 19.91], [2.63, 4.74, 19.57], [0.13, 7.51, 31.34], [-2.17, 7.16, 31.12], [-5.98, 3.48, 30.84], [-3.56, 3.34, 29.56], [-3.06, 5.82, 29.22], [-0.98, 7.07, 28.8], [-5.94, 3.25, 27.74], [-3.87, 4.56, 27.32], [-3.33, 7.08, 27.05], [-0.96, 6.99, 25.78], [-4.69, 3.27, 25.48], [-7.15, 3.36, 25.1], [-3.27, 6.98, 24.04], [-1.21, 8.3, 23.57], [-4.95, 4.59, 23.31], [-7.13, 3.27, 22.09], [-2.06, 7.01, 21.74], [-4.27, 2.03, 21.31], [-5.0, 4.43, 20.44], [-3.06, 5.8, 19.75], [-2.52, 8.3, 19.6], [0.37, 2.52, 31.34], [-1.93, 2.18, 31.12], [-1.46, 4.72, 30.84], [0.96, 4.59, 29.56], [1.46, 7.06, 29.22], [-0.75, 2.09, 28.8], [-1.42, 4.49, 27.74], [0.65, 5.81, 27.32], [-3.1, 2.1, 27.05], [-0.72, 2.01, 25.78], [-0.18, 4.51, 25.48], [-2.63, 4.6, 25.1], [-3.03, 1.98, 23.92], [-1.0, 3.34, 23.57], [-0.43, 5.81, 23.25], [-2.57, 4.54, 22.02], [-1.79, 2.06, 21.64], [0.28, 3.44, 21.15], [-0.61, 5.77, 20.23], [1.47, 7.06, 19.62], [-2.42, 3.34, 19.64], [-8.9, 5.02, 31.34], [-6.92, 10.9, 31.12], [-10.72, 7.21, 30.84], [-8.31, 7.08, 29.56], [-7.8, 9.55, 29.22], [-10.01, 4.58, 28.8], [-10.69, 6.98, 27.74], [-8.61, 8.3, 27.32], [-8.08, 10.82, 27.05], [-9.99, 4.5, 25.78], [-9.44, 7.0, 25.48], [-11.89, 7.09, 25.1], [-8.04, 10.72, 23.96], [-10.27, 5.83, 23.6], [-9.73, 8.39, 23.29], [-11.89, 7.18, 22.17], [-6.79, 10.88, 21.65], [-9.05, 6.3, 21.51], [-10.01, 8.25, 19.65], [-8.03, 9.85, 19.79], [-9.83, 5.22, 19.31], [-4.38, 6.26, 31.34], [-6.68, 5.91, 31.12], [-6.21, 8.46, 30.84], [-3.79, 8.32, 29.56], [-7.57, 4.57, 29.22], [-5.5, 5.83, 28.8], [-6.17, 8.23, 27.74], [-4.1, 9.54, 27.32], [-7.85, 5.84, 27.05], [-5.47, 5.74, 25.78], [-4.93, 8.25, 25.48], [-7.38, 8.34, 25.1], [-7.83, 5.72, 24.06], [-5.77, 7.07, 23.64], [-5.26, 9.58, 23.29], [-7.43, 8.42, 21.95], [-6.66, 5.81, 21.86], [-4.44, 6.94, 21.57], [-5.09, 9.26, 20.53], [-7.47, 4.59, 19.93], [-6.38, 6.92, 19.68]], "largest_force_eV_per_A": 0.026}, "notes_on_the_results": {"warnings": ["The joined cell has rearranged, moving an atom of Cu in CuAl₂ by 2.0 Å, and another search could end elsewhere."]}, "run_times": ["structure search with the learned potential PET-MAD and D3 (225 atoms): 471 s on 16 vCPUs (Intel Xeon).", "r²SCAN+rVV10 relaxation of a slab in our DFT code, 7 runs (105 to 225 atoms): 101 to 582 s each on 16 vCPUs (AMD EPYC).", "r²SCAN+rVV10 single point of a slab in our DFT code, 7 runs (105 to 225 atoms): 72 to 449 s each on 16 vCPUs (AMD EPYC, Intel Xeon)."]}